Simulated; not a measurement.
{"formula": "Th2Te3O11", "space_group": "P2_1/c", "property": "relaxed structure and formation energy", "method": {"name": "r²SCAN", "program": "our DFT code", "known_error": "On oxides and halides in our tests, it missed measured formation enthalpies by 0.07 eV per atom and volumes by 1% on average. Its competing phases and elements may have used any of our builds. Put on one zero, their energies agreed within 0.13 meV per atom in nine of ten, but about one magnetic run in fifty ended in another state."}, "notes": ["A learned potential took the relaxation's first steps, and DFT finished it. No distortion of lower symmetry was looked for, except any that an order of spins or orbitals brings, so the crystal may be unstable against one.", "The values with spin–orbit coupling rest on a further run, with no atom moved. All the others leave it out. In our tests on ThN and ThTe, the coupling raised the formation energy by 0.01 eV per atom in our DFT code, but by 0.06 and 0.03 in VASP.", "The hull is built from a list of measured and predicted phases of these elements, in the same method. Most of those were relaxed by a learned potential and then loosely by DFT, which in a few left the potential's cell as it was.", "In our tests the cohesive energies of Th to Cm missed by up to 1 eV per atom.", "A label such as Th1 counts that element's sites, in the structure's order.", "The formation energy is relative to fcc Th, trigonal Te and O₂ molecules.", "Our list of phases has no other structure of this formula, so none was compared.", "Thorium has no stable isotope, so this crystal is radioactive.", "The gap in r²SCAN is typically 20 to 30% too narrow, by our tests."], "values": {"formation_energy_eV_per_atom": -2.236, "energy_above_hull_meV_per_atom": 1, "cohesive_energy_eV_per_atom": 5.36, "band_gap_eV": 3.32, "gap_is_direct": false, "least_direct_gap_eV": 3.35, "density_g_per_cm3": 7.74, "volume_Å3_per_atom": 13.72, "magnetic_order": "none", "formation_energy_with_spin_orbit_eV_per_atom": -2.224, "band_gap_with_spin_orbit_eV": 3.32, "least_direct_gap_with_spin_orbit_eV": 3.36, "dimensions_of_bonding": 3, "is_polar": false, "nearest_neighbours_Å": {"Te–O": 1.87, "Th–O": 2.21}, "neighbours": {"Th1 and Th2": "9 O at 2.21 to 2.65 Å [1 more O at 3.39 to 3.45 Å]", "Te1": "4 O (2 at 1.89, 1 at 1.98 and 1 at 2.35 Å)", "Te2": "6 O at 1.87 to 2.05 Å [TeO₆ octahedron, angles 80 to 99°]", "Te3": "3 O (1 at 1.87, 1 at 1.88 and 1 at 1.94 Å) [TeO₃ trigonal pyramid]", "O1, O2, O3, O5, O9, O10 and O11": "1 Te at 1.87 to 1.98 Å and 2 Th at 2.39 to 2.65 Å", "O4": "2 Te at 1.91 and 2.35 Å and 1 Th at 2.56 Å", "O6 and O7": "1 Te at 1.87 to 1.88 Å and 1 Th at 2.21 to 2.27 Å", "O8": "2 Te at 1.94 and 2.05 Å (126° apart) and 1 Th at 2.64 Å"}, "shortest_distances_of_other_pairs_Å": {"Th–Th": 3.86}, "lowest_mixture_of_other_formulas": [{"formula": "Th(TeO3)2", "space_group": "P2_1/c", "share_of_atoms": 0.562, "formation_energy_eV_per_atom": -2.135, "structure_is_from": "the Materials Project"}, {"formula": "ThTeO5", "space_group": "C2/c", "share_of_atoms": 0.438, "formation_energy_eV_per_atom": -2.368, "structure_is_by_analogy": true}], "energy_above_that_mixture_meV_per_atom": 1}, "measured": ["Measured at an unlisted temperature: a = 12.438 Å, b = 5.290 Å, c = 17.360 Å and β = 130.68° (Xiao et al., Inorganic Chemistry, 2017; COD 4345206). The relaxed volume is 1.4% larger. In the measured cell, the relaxed fractional coordinates put every atom within 0.06 Å of its measured place.", "Measured: volume 13.53 Å³/atom (293 K, diffraction)."], "structure": {"cell": {"a": 12.472, "b": 5.316, "c": 17.463, "beta": 130.69}, "sites": [["Th", "4e", 0.1489, 0.2285, 0.1013], ["Th", "4e", 0.3447, 0.2112, 0.3964], ["Te", "4e", 0.0553, 0.7058, 0.1918], ["Te", "4e", 0.248, 0.7437, 0.9965], ["Te", "4e", 0.4669, 0.6389, 0.3129], ["O", "4e", 0.0215, 0.6293, 0.072], ["O", "4e", 0.0827, 0.6014, 0.4672], ["O", "4e", 0.1456, 0.1115, 0.7363], ["O", "4e", 0.154, 0.5201, 0.8843], ["O", "4e", 0.2227, 0.594, 0.7393], ["O", "4e", 0.2419, 0.4969, 0.4217], ["O", "4e", 0.2705, 0.5172, 0.0886], ["O", "4e", 0.3464, 0.5068, 0.6143], ["O", "4e", 0.3818, 0.1809, 0.768], ["O", "4e", 0.4199, 0.6017, 0.0318], ["O", "4e", 0.4655, 0.6214, 0.4189]], "relaxed_in": "r²SCAN", "before_relaxation": {"source": "a measured one from the Crystallography Open Database", "space_group": "P2_1/c", "cell": {"a": 12.438, "b": 5.29, "c": 17.36, "beta": 130.68}, "sites": [["Th", "4e", 0.1496, 0.2259, 0.1012], ["Th", "4e", 0.3451, 0.2102, 0.3966], ["Te", "4e", 0.0563, 0.7027, 0.1931], ["Te", "4e", 0.2474, 0.7433, 0.9963], ["Te", "4e", 0.4663, 0.6423, 0.3126], ["O", "4e", 0.0195, 0.6309, 0.0701], ["O", "4e", 0.0857, 0.6015, 0.4695], ["O", "4e", 0.1407, 0.117, 0.7338], ["O", "4e", 0.1535, 0.5151, 0.8855], ["O", "4e", 0.2253, 0.5991, 0.7407], ["O", "4e", 0.2415, 0.501, 0.4201], ["O", "4e", 0.2704, 0.5179, 0.0895], ["O", "4e", 0.3499, 0.5019, 0.6155], ["O", "4e", 0.3848, 0.1776, 0.7704], ["O", "4e", 0.418, 0.6014, 0.031], ["O", "4e", 0.4673, 0.627, 0.4206]]}}, "notes_on_the_results": {"notes": ["Through its 9 O, each Th shares a face with 1 Th, edges with 2 Th and 2 Te, and corners with 6 Te. Through its 4 O, Te1 shares an edge with 1 Th, and corners with 5 Th and 1 Te (Te–O–Te 128°). Through its 6 O, Te2 shares edges with 2 Th, and corners with 4 Th and 2 Te (Te–O–Te 126 to 128°). Through its 3 O, Te3 shares an edge with 1 Th, and corners with 3 Th and 1 Te (Te–O–Te 126°).", "The relaxed crystal is itself among the listed phases, and the Materials Project or the COD lists a sample in its space group.", "No moments survive from a start with parallel spins.", "The band gap is indirect, from the zone-boundary point k = (0.5, 0, 0) to Γ. The least direct gap lies at Γ. Here k is in the reciprocal axes of the conventional cell."]}, "run_times": {"relaxation_and_ground_state": ["The learned potential PET-MAD, first guess at the structure, which DFT may not use (64 atoms): 18 s on 4 vCPUs (Intel Xeon).", "Our DFT code, r²SCAN single point, 3 runs (64 atoms): from 14 s (8 k-points) to 28 s (12 k-points, spin-polarised) on 16 vCPUs, summing to 62 s.", "Our DFT code, r²SCAN relaxation (64 atoms, 12 k-points, 10 steps): 34 s on 16 vCPUs (AMD EPYC).", "Our DFT code, r²SCAN single point with band energies, 2 runs (64 atoms, 12 k-points): 26 s (bands at 25 k-points) and 31 s (bands at 46 k-points) on 16 vCPUs (AMD EPYC).", "Our DFT code, r²SCAN+SOC single point with band energies (64 atoms, 8 k-points, bands at 12 k-points): 48 s on 16 vCPUs (AMD EPYC).", "Together these used 55 vCPU-minutes."]}}